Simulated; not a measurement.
{"formula": "Ag3TcCl8", "space_group": "C222", "property": "plasma frequency and Fermi velocity", "method": {"name": "r²SCAN+rVV10", "program": "The DFT code and BoltzTraP2 26.3.1", "known_error": "In our tests on 28 metals, its plasma frequencies missed the measured ones by 13% in the median and were mostly too high, most of all in the magnets Fe and FeSn, at 1.7 and 2.6 times the measured."}, "notes": ["BoltzTraP2 interpolated the bands from 838 irreducible k-points. The sums over the Fermi surface are at 300 K, without spin–orbit coupling. The plasma frequency is Drude's, unscreened. All electrons are taken to have one mean free path λ, which isn't calculated. Correlations that make electrons heavier are left out.", "These are the figures of the magnetic order that is given, and can change much with that order.", "The remaining notes are on the crystal's structure and ground state.", "Without a U, r²SCAN+rVV10 can turn an insulating oxide or halide with moments into a metal.", "r²SCAN+rVV10 can give a metal moments that are too large, or that the real one lacks, and can choose the wrong order."], "caution": "The crystal's structure or ground state is in some doubt; see the notes after the results.", "values": {"plasma_frequency_eV": 1.5, "rms_fermi_velocity_1e5_m_per_s": 1.97, "resistivity_times_mean_free_path_1e-16_ohm_m2": 59.2, "lowest_plasma_frequency_eV": 0.21, "highest_plasma_frequency_eV": 1.87, "resistivity_times_mean_free_path_along_best_axis_1e-16_ohm_m2": 38.6, "resistivity_times_mean_free_path_along_worst_axis_1e-16_ohm_m2": 947, "spin_polarisation_of_current_percent": 3}, "structure": {"cell": {"a": 6.973, "b": 10.848, "c": 7.713}, "sites": [["Ag", "2a", 0, 0, 0], ["Ag", "4k", 0.25, 0.25, 0.762], ["Tc", "2d", 0, 0, 0.5], ["Cl", "4g", 0, 0.2312, 0], ["Cl", "4h", 0, 0.2197, 0.5], ["Cl", "8l", 0.242, -0.0034, 0.7126]], "relaxed_in": "r²SCAN+rVV10", "starting_structure": "a calculated one from the Alexandria database"}, "ground_state": {"method": "r²SCAN+rVV10", "program": "dft", "energy_above_hull_meV_per_atom": 22, "magnetic_order": "ferromagnetic", "kind_of_order_is_decided_in_this_method": false}, "notes_on_the_results": {"notes": ["The plasma frequency is 1.87 eV along c, 1.78 along a and 0.21 along b, with a root mean square of 1.50.", "The resistivity times λ is 38.6 × 10⁻¹⁶ Ω m² along c, 42.1 along a and 947 along b, with a harmonic mean of 59.2.", "The mean plasma frequency is 1.07 eV for the majority spin and 1.04 eV for the minority spin, which add in squares. In these sums the two spins have 0.46 and 0.07 states per eV and atom, with root-mean-square velocities of 1.52 and 3.79 × 10⁵ m/s. With one relaxation time, the current's spin polarisation is 3%, in favour of the majority spin.", "The remaining notes are on the crystal's structure and ground state.", "The magnetic order is undecided, since the lowest states are too close to rank with confidence."]}, "run_times": {"this_property": ["r²SCAN+rVV10 single point with band energies, 8 runs (12 atoms, 384 k-points, spin-polarised): from 26 s (bands at 124 k-points) to 2.5 min (bands at 320 k-points) on 16 vCPUs, summing to 13 min.", "BoltzTraP2, band interpolation and Boltzmann transport, 4 runs (12 atoms, 6 bands): from 2 s (124 irreducible k-points) to 6 s (838 irreducible k-points) on 4 vCPUs (AMD EPYC), summing to 15 s.", "Together these used 3.5 vCPU-hours."]}}